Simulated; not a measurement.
{"formula": "FeRh5Ga4", "space_group": "P4/mmm", "property": "plasma frequency and Fermi velocity", "method": {"name": "r²SCAN", "program": "The DFT code and BoltzTraP2 26.3.1", "known_error": "In our tests on 28 metals, its plasma frequencies missed the measured ones by 13% in the median and were mostly too high, most of all in the magnets Fe and FeSn, at 1.7 and 2.6 times the measured."}, "notes": ["BoltzTraP2 interpolated the bands from 3472 irreducible k-points. The sums over the Fermi surface are at 300 K, without spin–orbit coupling. The plasma frequency is Drude's, unscreened. All electrons are taken to have one mean free path λ, which isn't calculated. Correlations that make electrons heavier are left out.", "These are the figures of the magnetic order that is given, and can change much with that order.", "The remaining notes are on the crystal's structure and ground state.", "r²SCAN puts the magnetic metals Cr, Fe and Co too low in energy beside many of their compounds, so one that has been made can seem unstable, most of all where that element is among its competing phases.", "r²SCAN can give a metal moments that are too large, or that the real one lacks, and can choose the wrong order."], "values": {"plasma_frequency_eV": 3.45, "rms_fermi_velocity_1e5_m_per_s": 4.47, "resistivity_times_mean_free_path_1e-16_ohm_m2": 20.7, "lowest_plasma_frequency_eV": 1.88, "highest_plasma_frequency_eV": 4.01, "resistivity_times_mean_free_path_along_best_axis_1e-16_ohm_m2": 15.3, "resistivity_times_mean_free_path_along_worst_axis_1e-16_ohm_m2": 69.9}, "structure": {"cell": {"a": 3, "c": 14.984}, "sites": [["Fe", "1a", 0, 0, 0], ["Rh", "1d", 0.5, 0.5, 0.5], ["Rh", "2h", 0.5, 0.5, 0.1005], ["Rh", "2h", 0.5, 0.5, 0.3004], ["Ga", "2g", 0, 0, 0.1979], ["Ga", "2g", 0, 0, 0.3995]], "relaxed_in": "r²SCAN", "starting_structure": "a calculated one from the Alexandria database"}, "ground_state": {"method": "r²SCAN", "program": "dft", "energy_above_hull_meV_per_atom": 17, "magnetic_order": "antiferromagnetic"}, "notes_on_the_results": {"notes": ["The plasma frequency is 4.01 eV in the ab plane and 1.88 along c, with a root mean square of 3.45. On their own k-mesh, these sums have 0.31 states per eV and atom at the Fermi level.", "The resistivity times λ is 15.3 × 10⁻¹⁶ Ω m² in the ab plane and 69.9 along c, with a harmonic mean of 20.7."]}, "run_times": {"this_property": ["r²SCAN single point with band energies, 26 runs (20 atoms, 324 k-points, spin-polarised): from 43 s (bands at 45 k-points) to 1.9 min (bands at 276 k-points) on 16 vCPUs, summing to 37 min.", "BoltzTraP2, band interpolation and Boltzmann transport, 5 runs (20 atoms): from 9 s (38 bands, 45 irreducible k-points) to 33 s (42 bands, 1,380 irreducible k-points) on 4 vCPUs (AMD EPYC), summing to 70 s.", "BoltzTraP2, band interpolation and Boltzmann transport (20 atoms, 42 bands, 3,472 irreducible k-points): 3.1 min on 32 vCPUs (AMD EPYC).", "Together these used 12 vCPU-hours."]}}